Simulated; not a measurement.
{"formula": "Ba5Sr3", "space_group": "Pmm2", "property": "electric field gradients and quadrupole couplings", "method": {"name": "r²SCAN", "program": "dft", "known_error": "In our tests on 74 crystals, none a known magnet or with a U, 83 quadrupole couplings lay typically 10% from the measured ones, but small ones can be far off, and in four salts with nearly degenerate d orbitals Fe's Mössbauer splittings were mostly 1.6 to 3 times too large."}, "notes": ["The gradients are for atoms at rest. Vzz is the tensor's principal value of largest size. A coupling is the size of eQVzz/h, for the isotope's tabulated quadrupole moment Q (Stone, IAEA, INDC(NDS)-0833, 2021). A site's number counts its element's sites in the structure's order.", "The gradients are those of the magnetic state, whose order, uneven filling of the orbitals or slight distortion can give a site a gradient or an asymmetry that the structure's symmetry forbids. Where it makes a site's atoms differ, the largest is given. An NQR line leaves out the hyperfine field of that order, which would split it."], "caution": "Some of these results are doubtful; see the notes after them.", "structure": {"cell": {"a": 4.491, "b": 7.179, "c": 15.571}, "sites": [["Ba", "1a", 0, 0, 0], ["Ba", "1a", 0, 0, 0.4936], ["Ba", "1b", 0, 0.5, 0.8269], ["Ba", "1c", 0.5, 0, 0.7431], ["Ba", "1d", 0.5, 0.5, 0.0864], ["Sr", "1b", 0, 0.5, 0.3317], ["Sr", "1c", 0.5, 0, 0.2496], ["Sr", "1d", 0.5, 0.5, 0.5757]], "relaxed_in": "r²SCAN", "starting_structure": "a calculated one from the Alexandria database"}, "values": {"sites": {"Ba1": {"Vzz_1e21_V_per_m2": 3.59, "asymmetry": 0.38, "Vzz_axis": "along b", "isotope": "137Ba", "quadrupole_coupling_size_MHz": 20.5, "highest_NQR_line_MHz": 10.5}, "Ba2": {"Vzz_1e21_V_per_m2": 0.82, "asymmetry": 0.51, "Vzz_axis": "along b", "isotope": "137Ba", "quadrupole_coupling_size_MHz": 4.66, "highest_NQR_line_MHz": 2.43}, "Ba3": {"Vzz_1e21_V_per_m2": 3.2, "asymmetry": 0.92, "Vzz_axis": "along b", "isotope": "137Ba", "quadrupole_coupling_size_MHz": 18.3, "highest_NQR_line_MHz": 10.3}, "Ba4": {"Vzz_1e21_V_per_m2": -2.6, "asymmetry": 0.96, "Vzz_axis": "along c", "isotope": "137Ba", "quadrupole_coupling_size_MHz": 14.8, "highest_NQR_line_MHz": 8.48}, "Ba5": {"Vzz_1e21_V_per_m2": 2.5, "asymmetry": 1.0, "isotope": "137Ba", "quadrupole_coupling_size_MHz": 14.3, "highest_NQR_line_MHz": 8.23}, "Sr1": {"Vzz_1e21_V_per_m2": -1.13, "asymmetry": 0.37, "isotope": "87Sr", "quadrupole_coupling_size_MHz": 8.36, "highest_NQR_line_MHz": 1.38}, "Sr2": {"Vzz_1e21_V_per_m2": -1.51, "asymmetry": 0.46, "isotope": "87Sr", "quadrupole_coupling_size_MHz": 11.1, "highest_NQR_line_MHz": 1.82}, "Sr3": {"Vzz_1e21_V_per_m2": 1.5, "asymmetry": 0.54, "isotope": "87Sr", "quadrupole_coupling_size_MHz": 11.1, "highest_NQR_line_MHz": 1.81}}}, "ground_state": {"method": "r²SCAN", "program": "dft", "energy_above_hull_meV_per_atom": 0, "magnetic_order": "ferromagnetic", "kind_of_order_is_decided_in_this_method": false}, "notes_on_the_results": {"notes": ["At Sr1, Sr2 and Sr3, a coarser mesh of k-points may change the gradient by up to a quarter, or by 0.04 × 10²¹ V/m² where it is small.", "Where the asymmetry is near 1, Vzz's sign and axis say little.", "The remaining notes are on the crystal's structure and ground state.", "The crystal's relaxation moved far from the starting structure.", "DFT often gives a metal weak moments that the real one lacks, so this one's may not be real."]}, "run_times": {"this_property": ["r²SCAN single point with electric field gradients, 2 runs (8 atoms, spin-polarised): 10 min (360 k-points) and 20 min (784 k-points) on 16 vCPUs (AMD EPYC)."]}}